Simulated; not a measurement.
{"formula": "MnCo2NiGa4", "space_group": "R-3m", "property": "magnetic ground state among collinear orders", "method": {"name": "r²SCAN", "program": "dft", "known_error": "On metals of V to Ni other than oxides and halides in our tests, it told rightly whether a magnet has a net moment or is an antiferromagnet in 82 of 96, made strong magnets' net moments 14% too large on average, and gave moments to 13 of 22 that have no magnetic order. Its competing phases and elements may have used any of our builds. Put on one zero, their energies agreed within 0.13 meV per atom in nine of ten, but about one magnetic run in fifty ended in another state."}, "notes": ["The moments are spins alone, and a site's is that within a sphere whose radius is about 0.4 of its atom's shortest bond.", "A label such as Ga2 counts that element's sites, in the structure's order.", "The polarisation is averaged over about 0.1 eV.", "Moments that are too large can reverse the polarisation's sign, as they do in iron.", "r²SCAN puts the magnetic metals Cr, Fe and Co too low in energy beside many of their compounds, so one that has been made can seem unstable, most of all where that element is among its competing phases.", "In our tests r²SCAN made most magnetic metals' net moments too large, a few by over half. A weak moment can be several times too large, and even a large one may not be real."], "caution": "Some of these results are doubtful; see the notes after them.", "structure": {"cell": {"a": 4.11, "c": 20.354}, "sites": [["Mn", "3a", 0, 0, 0], ["Co", "6c", 0, 0, 0.2516], ["Ni", "3b", 0, 0, 0.5], ["Ga", "6c", 0, 0, 0.1282], ["Ga", "6c", 0, 0, 0.3792]], "relaxed_in": "r²SCAN", "starting_structure": "a calculated one from the Alexandria database"}, "values": {"magnetic_order": "ferromagnetic", "kind_of_order_is_decided_in_this_method": true, "net_moment_μB_per_formula_unit": 5.63, "magnetisation_T": 0.66, "site_moments_μB": {"Mn": 3.43, "Co": 1.09, "Ni": 0.28, "Ga2": -0.04}, "spin_polarisation_at_fermi_level_percent": 4, "list_of_orders": [{"order": "parallel spins", "energy_meV_per_magnetic_atom": 0}, {"order": "spins opposed in none of the Co–Mn pairs at 2.90 Å and all of the Co–Co pairs at 4.19 Å", "energy_meV_per_magnetic_atom": 11.7}, {"order": "Co opposed to Mn (spins opposed in all of the Co–Mn pairs at 2.90 Å and none of the Co–Co pairs at 4.19 Å)", "energy_meV_per_magnetic_atom": 26}]}, "ground_state": {"method": "r²SCAN", "program": "dft", "energy_above_hull_meV_per_atom": 102}, "notes_on_the_results": {"notes": ["By their coarse meshes of k-points, the list's energies can be several meV off.", "This is the lowest state found from ten collinear starts. The list's distances and energies, per Mn or Co atom, are from rougher runs with fewer k-points, on the structure relaxed from parallel spins. With the two compared states relaxed and with the full k-points, the best other state of short period lies 12.5 meV per Mn or Co atom higher. An order that turns over less often, as with two layers up and two down, or unevenly, as with one spin in four, lies closer to parallel spins, at +4.6 meV per Mn or Co atom with the full k-points, but isn't counted as the best other state. The list leaves out further states, from +29 up.", "By our own fit to the orders' energies, the couplings compete. So a non-collinear order, which this search leaves out, may be lower."]}}